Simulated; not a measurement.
{"formula": "TiF3", "space_group": "Cmmm", "property": "magnetic ordering temperature, exchange couplings and magnons", "method": {"name": "r²SCAN+U (U = 1.4 eV on Ti) fit to collinear orders' energies, with a classical Monte Carlo", "program": "The DFT code and UppASD 6.0.2", "known_error": "On oxides and fluorides with a U it was mostly too low, and came within a quarter of the measured ordering temperature for 7 of 9 in our first test but only 1 of 11 in a second, where it gave 0.1 to 2 times the measured one, and it was far too high for a ferromagnetic iodide."}, "notes": ["The couplings are from the energies of collinear orders, with the relaxed crystal held. 16 runs were made, in cells of up to 32 atoms. The k-meshes have 24 to 72 points.", "The magnons are from linear spin-wave theory without anisotropy.", "The Curie–Weiss temperature is much rougher than an ordering temperature, and can have the wrong sign where couplings compete.", "A coupling's neighbours are the number of such pairs that an atom of its first site has, on average.", "With the same couplings, quantum spins S would have mean-field and Curie–Weiss temperatures (S + 1)/S times as large as these classical ones.", "With a U the couplings and magnons may still be too strong. Classical spins order too low, which can hide that in the temperature.", "The remaining notes are on the crystal's structure and ground state.", "In our tests on five chlorides and bromides, the gap in r²SCAN with a U was up to 1.5 eV too narrow. We have tested no fluoride, whose gap may be several eV too narrow.", "r²SCAN+U can choose the wrong magnetic order, or give one to a crystal that really has none.", "A U can give moments to a compound with one d electron that really has none, as it does the metal SrVO₃, and VO₂, whose ions really pair.", "With a U, an order of the d orbitals can distort a crystal far more than it really does."], "structure": {"cell": {"a": 5.422, "b": 5.707, "c": 3.971}, "sites": [["Ti", "2a", 0, 0, 0], ["F", "2d", 0, 0, 0.5], ["F", "4e", 0.25, 0.25, 0]], "relaxed_in": "r²SCAN+U (U = 1.4 eV on Ti)", "starting_structure": "a calculated one from the Materials Project"}, "values": {"neel_temperature_K": 33, "mean_field_temperature_K": 67, "curie_weiss_temperature_K": -69, "model_keeps_the_order": true, "magnon_bandwidth_meV": 35, "fastest_magnon_speed_km_per_s": 19, "slowest_magnon_speed_km_per_s": 5.4, "mean_spins_with_what_they_induce_μB": {"Ti": 1.0}, "chief_couplings": [{"pair": "Ti–Ti", "distance_Å": 3.94, "neighbours": 4, "spins": "opposed", "J_meV": -0.83}, {"pair": "Ti–Ti", "distance_Å": 3.97, "neighbours": 2, "spins": "opposed", "J_meV": -7.1}, {"pair": "Ti–Ti", "distance_Å": 5.42, "neighbours": 2, "spins": "parallel", "J_meV": -0.11}, {"pair": "Ti–Ti", "distance_Å": 5.71, "neighbours": 2, "spins": "parallel", "J_meV": -0.05}]}, "measured": ["Measured on TiF3 (VF3 type, R-3c): Curie-Weiss temperature -75 K."], "ground_state": {"method": "r²SCAN+U", "program": "dft", "energy_above_hull_meV_per_atom": 19, "magnetic_order": "antiferromagnetic"}, "notes_on_the_results": {"notes": ["They are fitted to E = −Σ J e·e over pairs of unit vectors, so a positive J favours parallel spins. There are 7 couplings, out to 7.0 Å, which take in those of longer bonds. Of the couplings, 3 are too small to tell from none, and taken as none. The fit misses the energies by 0.04 meV per spin, where those energies span 18 meV per spin.", "All of one atom's couplings add up to: Ti +17.2 meV. In such a sum each counts as positive where it favours this order. In the model, parallel spins lie 18 meV per spin above this order, with the structure held.", "In the model this order is stable against every small turn, so no spiral, canting or other order lies lower.", "The remaining notes are on the crystal's structure and ground state.", "The crystal's relaxation began in space group Pm-3m with 4 atoms in the primitive cell, and didn't keep that symmetry.", "The crystal lies 19 meV per atom above another structure of this formula, one from the Materials Project in space group C2/c."]}, "run_times": {"this_property": ["r²SCAN+U single point, 16 runs (spin-polarised): from 8 s (8 atoms, 72 k-points) to 47 s (32 atoms, 24 k-points) on 4 vCPUs, summing to 4.9 min.", "UppASD, classical Heisenberg Monte Carlo temperature scan with the model's ground state and spin waves (2 spins and 10 couplings per cell, supercells of some thousands of spins): 15 s on 16 vCPUs (Intel Xeon).", "Together these used 24 vCPU-minutes."]}}